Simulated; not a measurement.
{"formula": "Y6Ag5Zn", "space_group": "Cmmm", "property": "orbital make-up of the electronic states", "method": {"name": "r²SCAN, with Löwdin's projections of the states", "program": "our DFT code", "known_error": "In our tests on 61 crystals, our DFT code and VASP agreed within 0.05 eV on a centre and 1 point on a share nine times in ten, but another choice of orbitals often changes a share by 10 to 60% of itself, and typically moves a centre by 0.1 eV, or by 0.3 for an early metal's d and 0.7 for a metal's p."}, "notes": ["Our DFT code projects the states on free atoms' orbitals, made orthogonal by Löwdin's method, and our own script averages over energy, so counts and shares are approximate.", "A shell's centre is the mean energy of the middle 80% of its filled states, over all its element's atoms, and its marks are the means around their 10% and 90% points. Its count includes its share of the bonds, so a formally empty shell has one too.", "In our tests against measurement (in arXiv:1505.05245 and arXiv:2007.11150), r²SCAN put the d states of Zn and Cd 1.6 to 3.2 eV too high.", "Energies are from the Fermi level, and states are counted down to −12 eV, or −17 for Y 4d and Zn 3d. A shell may have gaps between its marks, so its centre is a mean and needn't be a level. Weight in a distant band can pull a mark far out, and the centre too.", "Densities of states are of both spins, and are converged to about 5%, except beside narrow peaks and in dips. Those at the Fermi level are averaged over about 0.1 eV, so beside a steep edge they take in its tail.", "The rest of the states lies in shells that aren't named, such as most elements' outer s, or in no orbital, as between the atoms. Most metals' empty p shells aren't projected on, so their neighbours' counts and shares take in part of that weight.", "The d shell of Y is wide enough to take in part of the neighbours' states, so its weight in the filled states and at the Fermi level can be too high."], "values": {"filled_shells": {"Y 4d": {"electrons_per_atom": 2.2, "centre_eV": -1.87, "lower_mark_eV": -5.2, "upper_mark_eV": -0.3}, "Ag 4d": {"electrons_per_atom": 9.7, "centre_eV": -5.25, "lower_mark_eV": -5.6, "upper_mark_eV": -4.8}, "Zn 3d": {"electrons_per_atom": 9.9, "centre_eV": -7.18, "lower_mark_eV": -7.2, "upper_mark_eV": -7.1}}, "states_at_the_fermi_level_per_eV_per_atom": 0.54, "mean_states_per_eV_per_atom_in_ranges_from_the_fermi_level": {"−1.5 to 0 eV": 0.61, "−0.3 to 0 eV": 0.59, "0 to 0.3 eV": 0.64, "0 to 1.5 eV": 0.82}, "shares_at_the_fermi_level_percent": {"Y 4d": 68, "Ag 4d": 4, "the rest": 28}, "states_at_the_fermi_level_per_eV_per_atom_of_its_element": {"Y 4d": 0.73, "Ag 4d": 0.049, "Zn 3d": 0.01}}, "structure": {"cell": {"a": 5.12, "b": 15.356, "c": 7.215}, "sites": [["Y", "4k", 0, 0, 0.2514], ["Y", "8n", 0, 0.3342, 0.2511], ["Ag", "2b", 0.5, 0, 0], ["Ag", "4i", 0, 0.1677, 0], ["Ag", "4j", 0, 0.1642, 0.5], ["Zn", "2c", 0.5, 0, 0.5]], "relaxed_in": "r²SCAN", "starting_structure": "a calculated one from the Alexandria database"}, "ground_state": {"method": "r²SCAN", "program": "our DFT code", "energy_above_hull_meV_per_atom": 2, "magnetic_order": "none"}, "notes_on_the_results": {"notes": ["Within 1.5 eV of the Fermi level the density of states, per eV and atom and averaged over about 0.1 eV, is highest (1.73) at +0.60 eV. It stays above half of that from +0.33 to +0.78 eV. Within 1.5 eV of the Fermi level it is lowest (0.12) at +1.00 eV."]}, "run_times": {"this_property": ["Our DFT code, r²SCAN single point with density of states (12 atoms, 320 k-points, 1,764-point k-mesh for the density of states): 52 s on 16 vCPUs (AMD EPYC)."]}}